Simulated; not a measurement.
{"series": "CH2C(C)C* → CHC(C)C* + H*, on the clean faces of conductors", "what_changes": "the face", "about": "These values are gathered from the members' own records, and the series may have further members that aren't given here. A pair of members is compared in the methods that have both. The methods disagree on it if two put it in opposite orders, each by more than any stated margin, and it's otherwise too close to tell if one is within that margin. Signs are counted likewise. A percentage is null where the mean size is within the margin. Agreement between methods doesn't show that they're right.", "quantities": [{"quantity": "the reaction's energy, in eV", "methods_and_checks": ["Plane-wave PAW DFT. rev-vdW-DF2 made the structures and vibrations, from starts that learned potentials proposed, and r²SCAN+rVV10, optB88-vdW and RPBE are single points on those structures. optB88-vdW is close kin to rev-vdW-DF2, so their agreement shows little, and RPBE has no dispersion, so it binds large fragments too weakly. A star marks what is adsorbed. Each fragment is alone in its cell on a clean face, where a film that grows is crowded and rough. Energies are electronic, with no zero-point energy unless they say so. Against 9 binding energies of H, O and small molecules on Ru, Rh and Ir, derived from measurements, the mean absolute error was 0.33 eV (29% of the mean size) in rev-vdW-DF2, 0.49 (43%) in r²SCAN+rVV10, 0.33 (29%) in optB88-vdW and 0.29 (25%) in RPBE. In rev-vdW-DF2, all of them were too strong. RPBE's error is mostly that of NH₃ and two alkanes, which it binds too weakly or not at all. In rev-vdW-DF2, 7 differences between them of over 0.2 eV (0.61 on average) were 25% off, and 100% had the right sign. So rev-vdW-DF2 missed our pass mark (0.2 eV and 25%, with differences under 50% off and 85% right in sign). Trends between faces are barely tested. No measured case had a halogen, a precursor or a large ligand, or was on Mo or a compound."], "members": [{"member": "Ni(111)", "rev-vdW-DF2": 0.4, "r²SCAN+rVV10": 0.41, "optB88-vdW": 0.53, "RPBE": 0.8}, {"member": "Ru(10-15)", "rev-vdW-DF2": 0.63, "r²SCAN+rVV10": 0.61, "optB88-vdW": 0.7, "RPBE": 0.7}], "agreement": {"margin": 0.05, "all methods but RPBE": {"on_each_member's_sign": {"agree": 2, "disagree": 0}, "on_each_pair's_order": {"agree": 1, "disagree": 0}}, "all methods": {"on_each_member's_sign": {"agree": 2, "disagree": 0}, "on_each_pair's_order": {"agree": 0, "disagree": 1}}, "r²SCAN+rVV10 against rev-vdW-DF2": {"on_each_member's_sign": {"agree": 2, "disagree": 0}, "on_each_pair's_order": {"agree": 1, "disagree": 0}, "mean_difference": -0.005, "mean_absolute_difference_as_percent_of_the_mean_size": 2.9, "mean_absolute_difference_in_changes_between_members_as_percent_of_their_mean_size": 13.0}, "optB88-vdW against rev-vdW-DF2": {"on_each_member's_sign": {"agree": 2, "disagree": 0}, "on_each_pair's_order": {"agree": 1, "disagree": 0}, "mean_difference": 0.1, "mean_absolute_difference_as_percent_of_the_mean_size": 19.4, "mean_absolute_difference_in_changes_between_members_as_percent_of_their_mean_size": 26.1}, "RPBE against rev-vdW-DF2": {"on_each_member's_sign": {"agree": 2, "disagree": 0}, "on_each_pair's_order": {"agree": 0, "disagree": 1}, "mean_difference": 0.235, "mean_absolute_difference_as_percent_of_the_mean_size": 45.6, "mean_absolute_difference_in_changes_between_members_as_percent_of_their_mean_size": 143.5}}}, {"quantity": "the barrier, as the rise from the reactants to the highest of them, the top and the products, in eV", "methods_and_checks": ["Plane-wave PAW DFT. rev-vdW-DF2 made the structures and vibrations, from starts that learned potentials proposed, and r²SCAN+rVV10, optB88-vdW and RPBE are single points on those structures. optB88-vdW is close kin to rev-vdW-DF2, so their agreement shows little, and RPBE has no dispersion, so it binds large fragments too weakly. A star marks what is adsorbed. Each fragment is alone in its cell on a clean face, where a film that grows is crowded and rough. Energies are electronic, with no zero-point energy unless they say so. Against 15 barriers of small molecules on Ru, Rh, Ir and NiAl, derived from measurements (three are those of functionals that match molecular beams, one of them RPBE), the mean absolute error was 0.41 eV (46% of the mean size) in rev-vdW-DF2, 0.50 (55%) in r²SCAN+rVV10, 0.35 (39%) in optB88-vdW and 0.16 (18%) in RPBE. On average rev-vdW-DF2 put the 7 from the gas 0.56 eV (77%) too low, the 5 splittings on the surface 0.29 eV (31%) too low and the 3 recombinations 0.28 eV (22%) too high. In rev-vdW-DF2, 29 differences between them of over 0.2 eV (0.87 on average) were 58% off, and 86% had the right sign. So rev-vdW-DF2 missed our pass mark (0.2 eV and 25%, with differences under 50% off and 85% right in sign). RPBE met it. Trends between faces are barely tested. No measured case had a halogen, a precursor or a large ligand, or was on Mo or a silicide."], "members": [{"member": "Ni(111)", "rev-vdW-DF2": 0.95, "r²SCAN+rVV10": 0.97, "optB88-vdW": 1.09, "RPBE": 1.36}, {"member": "Ru(10-15)", "rev-vdW-DF2": 1.08, "r²SCAN+rVV10": 1.11, "optB88-vdW": 1.19, "RPBE": 1.22}], "agreement": {"margin": 0.05, "all methods but RPBE": {"on_each_member's_sign": {"agree": 2, "disagree": 0}, "on_each_pair's_order": {"agree": 1, "disagree": 0}}, "all methods": {"on_each_member's_sign": {"agree": 2, "disagree": 0}, "on_each_pair's_order": {"agree": 0, "disagree": 1}}, "r²SCAN+rVV10 against rev-vdW-DF2": {"on_each_member's_sign": {"agree": 2, "disagree": 0}, "on_each_pair's_order": {"agree": 1, "disagree": 0}, "mean_difference": 0.025, "mean_absolute_difference_as_percent_of_the_mean_size": 2.5, "mean_absolute_difference_in_changes_between_members_as_percent_of_their_mean_size": 7.7}, "optB88-vdW against rev-vdW-DF2": {"on_each_member's_sign": {"agree": 2, "disagree": 0}, "on_each_pair's_order": {"agree": 1, "disagree": 0}, "mean_difference": 0.125, "mean_absolute_difference_as_percent_of_the_mean_size": 12.3, "mean_absolute_difference_in_changes_between_members_as_percent_of_their_mean_size": 23.1}, "RPBE against rev-vdW-DF2": {"on_each_member's_sign": {"agree": 2, "disagree": 0}, "on_each_pair's_order": {"agree": 0, "disagree": 1}, "mean_difference": 0.275, "mean_absolute_difference_as_percent_of_the_mean_size": 27.1, "mean_absolute_difference_in_changes_between_members_as_percent_of_their_mean_size": 207.7}}}]}